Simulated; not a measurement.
{"formula": "YNi4Rh", "space_group": "Cmmm", "property": "relaxed structure and formation energy", "method": {"name": "r²SCAN", "program": "dft", "known_error": "On magnetic metals in our tests, it missed measured formation enthalpies by 0.08 eV per atom and volumes by 2% on average. Its competing phases and elements may have used any of our builds. Put on one zero, their energies agreed within 0.13 meV per atom in nine of ten, but about one magnetic run in fifty ended in another state."}, "notes": ["A learned potential took the relaxation's first steps, and DFT finished it. No distortion of lower symmetry was looked for, except any that an order of spins or orbitals brings, so the crystal may be unstable against one.", "The hull is built from a list of measured and predicted phases of these elements, in the same method. Most of those were relaxed by a learned potential and then loosely by DFT, which in a few left the potential's cell as it was.", "In our tests the cohesive energies of 22 transition metals missed by 0.4 eV per atom on average, and a compound carries its elements' errors in proportion.", "The states at the Fermi level are averaged over about 0.1 eV.", "A label such as Ni1 counts that element's sites, in the structure's order.", "The formation energy is relative to hcp Y (ferromagnetic in r²SCAN, unlike the real metal; the moments lower that metal by about 40 meV per Y atom), ferromagnetic fcc Ni and fcc Rh.", "Our list of phases has no other structure of this formula, so none was compared.", "r²SCAN can give a metal moments that are too large, or that the real one lacks, and can choose the wrong order."], "values": {"formation_energy_eV_per_atom": -0.33, "energy_above_hull_meV_per_atom": 10, "cohesive_energy_eV_per_atom": 5.03, "band_gap_eV": 0.0, "states_at_fermi_level_per_eV_per_atom": 0.84, "unenhanced_sommerfeld_coefficient_mJ_per_K2_per_mol_of_atoms": 1.99, "density_g_per_cm3": 8.46, "volume_Å3_per_atom": 13.95, "magnetic_order": "ferromagnetic", "kind_of_order_is_decided_in_this_method": true, "net_moment_μB_per_formula_unit": 2.14, "dimensions_of_bonding": 3, "is_polar": false, "nearest_neighbours_Å": {"Ni–Ni": 2.4, "Ni–Rh": 2.51, "Y–Ni": 2.83}, "neighbours": {"Y": "14 Ni (2 at 2.83, 4 at 2.87 and 8 at 3.20 Å) and 4 Rh at 3.11 Å", "Ni1": "6 Ni at 2.40 Å, 2 Rh at 2.51 Å and 4 Y at 3.20 Å [icosahedron]", "Ni2": "6 Ni (4 at 2.40 and 2 at 2.71 Å), 2 Rh at 2.53 Å and 3 Y (1 at 2.83 and 2 at 2.87 Å)", "Rh": "8 Ni (4 at 2.51 and 4 at 2.53 Å) and 4 Y at 3.11 Å [distorted icosahedron]"}, "shortest_distances_of_other_pairs_Å": {"Y–Y": 3.96, "Rh–Rh": 3.96}, "lowest_mixture_of_other_formulas": [{"formula": "YNi5", "space_group": "P6/mmm", "share_of_atoms": 0.5, "formation_energy_eV_per_atom": -0.292, "structure_is_from": "the Materials Project"}, {"formula": "YRh2", "space_group": "Fd-3m", "share_of_atoms": 0.25, "formation_energy_eV_per_atom": -0.774, "structure_is_from": "the Materials Project"}, {"formula": "Ni", "share_of_atoms": 0.25}], "energy_above_that_mixture_meV_per_atom": 10}, "structure": {"cell": {"a": 4.794, "b": 8.817, "c": 3.96}, "sites": [["Y", "2a", 0, 0, 0], ["Ni", "4f", 0.25, 0.25, 0.5], ["Ni", "4i", 0, 0.3212, 0], ["Rh", "2c", 0.5, 0, 0.5]], "relaxed_in": "r²SCAN", "before_relaxation": {"source": "a guess, made by putting other elements into another crystal's structure, and relaxing or resizing it with learned potentials", "space_group": "Cmmm", "cell": {"a": 4.794, "b": 8.849, "c": 3.936}, "sites": [["Y", "2a", 0, 0, 0], ["Ni", "4f", 0.25, 0.25, 0.5], ["Ni", "4i", 0, 0.3206, 0], ["Rh", "2c", 0.5, 0, 0.5]]}}, "notes_on_the_results": {"notes": ["The relaxed crystal is itself among the listed phases, one built by analogy with a form of LaNi₄Rh."]}, "run_times": {"relaxation_and_ground_state": ["The learned potential PET-OMat, first guess at the structure, which DFT may not use (6 atoms): 13 s on 4 vCPUs (AMD EPYC).", "r²SCAN single point, 13 runs: from 9 s (6 atoms, 120 k-points, spin-polarised) to 53 s (12 atoms, 252 k-points, spin-polarised, light settings) on 4 vCPUs (AMD EPYC), summing to 5.1 min.", "r²SCAN single point, 5 runs (spin-polarised): from 13 s (6 atoms, 1,152 k-points) to 37 s (12 atoms, 288 k-points, light settings) on 16 vCPUs (AMD EPYC), summing to 2.5 min.", "r²SCAN relaxation, 2 runs (spin-polarised, 5 steps): 12 s (6 atoms, 504 k-points) and 26 s (12 atoms, 252 k-points) on 16 vCPUs (AMD EPYC).", "r²SCAN single point, 6 runs (12 atoms, spin-polarised, light settings): from 81 s (320 k-points) to 9.1 min (384 k-points) on 16 vCPUs (AMD EPYC), summing to 19 min.", "r²SCAN single point (12 atoms, 252 k-points, spin-polarised, light settings): 3.5 min on 4 vCPUs (AMD EPYC).", "r²SCAN single point with band energies (6 atoms, 1,152 k-points, bands at 393 k-points, spin-polarised): 19 s on 16 vCPUs (AMD EPYC).", "Together these used 6.6 vCPU-hours."]}}